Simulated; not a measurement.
{"formula": "Ag5Bi2Br12", "space_group": "P-1", "property": "relaxed structure and formation energy", "method": {"name": "r²SCAN+rVV10", "program": "dft"}, "notes": ["The values with spin–orbit coupling rest on a further run, with no atom moved. All the others leave it out. In our tests on four compounds of Pb, formation energies lay 0.12 eV per atom below measured enthalpies on average without the coupling, and 0.03 below with it.", "The hull is built from a list of measured and predicted phases of these elements, in the same method. Most of those were relaxed by a learned potential and then loosely by DFT, which in a few left the potential's cell as it was.", "In our tests the cohesive energies of 22 transition metals missed by 0.4 eV per atom on average, and a compound carries its elements' errors in proportion.", "Without spin–orbit coupling, which lowers free atoms of Tl, Pb, Bi and Po, the cohesive energy is too high.", "The states at the Fermi level are averaged over about 0.1 eV.", "A label such as Ag1 counts that element's sites, in the structure's order.", "The formation energy is relative to fcc Ag, rhombohedral Bi and solid Br₂."], "caution": "Some of these results are doubtful; see the notes after them.", "structure": {"cell": {"a": 7.47, "b": 8.018, "c": 9.727, "alpha": 89.83, "beta": 100.54, "gamma": 105.81}, "sites": [["Ag", "1a", 0, 0, 0], ["Ag", "2i", 0.3499, 0.584, 0.8447], ["Ag", "2i", 0.3923, 0.0907, 0.8354], ["Bi", "2i", 0.0043, 0.2549, 0.5005], ["Br", "2i", 0.0812, 0.5226, 0.3044], ["Br", "2i", 0.0952, 1.0235, 0.3144], ["Br", "2i", 0.2448, 0.8097, 0.0088], ["Br", "2i", 0.2732, 0.3051, 0.0145], ["Br", "2i", 0.3882, 0.3518, 0.6453], ["Br", "2i", 0.3808, 0.8378, 0.6412]], "relaxed_in": "r²SCAN+rVV10", "before_relaxation": {"source": "a calculated one from the Alexandria database", "space_group": "P-1", "cell": {"a": 7.521, "b": 8.413, "c": 12.11, "alpha": 109.03, "beta": 106.22, "gamma": 91.52}, "sites": [["Ag", "1a", 0, 0, 0], ["Ag", "2i", 0.3972, 0.6887, 0.8302], ["Ag", "2i", 0.4016, 0.1422, 0.8296], ["Bi", "2i", 0.0052, 0.2544, 0.5088], ["Br", "2i", 0.1143, 0.4267, 0.3628], ["Br", "2i", 0.1138, 0.9497, 0.3626], ["Br", "2i", 0.2405, 0.7754, 0.01], ["Br", "2i", 0.2451, 0.2391, 0.0091], ["Br", "2i", 0.3686, 0.3499, 0.6905], ["Br", "2i", 0.3766, 0.8337, 0.6578]]}}, "values": {"formation_energy_eV_per_atom": -0.56, "energy_above_hull_meV_per_atom": 25, "cohesive_energy_eV_per_atom": 2.6, "band_gap_eV": 0.0, "states_at_fermi_level_per_eV_per_atom": 0.23, "unenhanced_sommerfeld_coefficient_mJ_per_K2_per_mol_of_atoms": 0.54, "density_g_per_cm3": 5.78, "volume_Å3_per_atom": 28.97, "magnetic_order": "none", "formation_energy_with_spin_orbit_eV_per_atom": -0.519, "band_gap_with_spin_orbit_eV": 0.0, "states_at_fermi_level_with_spin_orbit_per_eV_per_atom": 0.23, "dimensions_of_bonding": 3, "is_polar": false, "nearest_neighbours_Å": {"Ag–Br": 2.67, "Bi–Br": 2.85}, "neighbours": {"Ag1": "6 Br (2 at 2.67, 2 at 2.71 and 2 at 3.00 Å) [AgBr₆ octahedron, uneven bonds, angles 86 to 94°]", "Ag2": "6 Br at 2.77 to 3.16 Å [AgBr₆ octahedron, uneven bonds, angles 83 to 99°]", "Ag3": "6 Br (5 at 2.75 to 2.91 and 1 at 3.53 Å) and 1 Ag at 3.50 Å [AgBr₆ octahedron, uneven bonds, angles 79 to 107°]", "Bi": "6 Br (2 at 2.85, 2 at 2.88 and 2 at 2.89 Å) [BiBr₆ octahedron]", "Br1": "2 Bi at 2.88 Å and 1 Ag at 3.16 Å", "Br2": "2 Bi at 2.89 Å and 2 Ag at 3.00 and 3.53 Å", "Br3 and Br4": "4 Ag at 2.67 to 2.91 Å", "Br5 and Br6": "2 Ag at 2.75 to 2.83 Å and 1 Bi at 2.85 Å"}, "shortest_distances_of_other_pairs_Å": {"Bi–Bi": 3.95}, "lowest_mixture_of_other_formulas": [{"formula": "Ag5Br6", "space_group": "C2/m", "share_of_atoms": 0.579, "formation_energy_eV_per_atom": -0.418, "structure_is_from": "Alexandria"}, {"formula": "BiBr3", "space_group": "C2/m", "share_of_atoms": 0.421, "formation_energy_eV_per_atom": -0.814, "structure_is_from": "the Materials Project"}], "energy_above_that_mixture_meV_per_atom": 25}, "notes_on_the_results": {"notes": ["DFT reaches this structure both by itself and after a learned potential has taken the relaxation's first steps. No distortion of lower symmetry was looked for, except any that an order of spins or orbitals brings, so the crystal may be unstable against one.", "The crystal's relaxation moved far from the starting structure.", "Through its 6 Br, Ag1 shares faces with 2 Ag, and corners with 8 Ag (Ag–Br–Ag 123 to 142°) and 4 Bi. Through its 6 Br, Ag2 shares edges with 4 Ag and 2 Bi, and corners with 3 Ag (Ag–Br–Ag 133 to 142°). Through its 6 Br, Ag3 shares a face with 1 Ag, edges with 4 Ag and 2 Bi, and a corner with 1 Ag (Ag–Br–Ag 123°). Through its 6 Br, Bi shares edges with 4 Ag and 2 Bi, and corners with 2 Ag.", "No lower state came from starting with parallel or opposed spins.", "In our runs, under 1% of the halogen-rich crystals that began from a measured structure were metals without moments. So the real crystal may distort, split its valences or take moments, and have a gap, though HSE06 seldom opened one in such a metal's own structure."], "on_the_method": {"known_error": "On compounds with a large volume per atom in our tests, it missed measured formation enthalpies by 0.06 eV per atom and volumes by 1.7% on average. Its competing phases and elements may have used any of our builds. Put on one zero, their energies agreed within 0.13 meV per atom in nine of ten, but about one magnetic run in fifty ended in another state."}}, "run_times": {"relaxation_and_ground_state": ["The learned potential PET-MAD, first guess at the structure, which DFT may not use (19 atoms): 7 s on 4 vCPUs (AMD EPYC).", "r²SCAN+rVV10 single point, 5 runs (19 atoms): from 10 s (18 k-points, spin-polarised) to 28 s (40 k-points, spin-polarised, light settings) on 16 vCPUs, summing to 82 s.", "r²SCAN+rVV10 single point, 6 runs (19 atoms): from 14 s (40 k-points, light settings) to 39 s (40 k-points, spin-polarised, light settings) on 4 vCPUs, summing to 2.9 min.", "r²SCAN+rVV10 relaxation, 3 runs (19 atoms): from 9 s (36 k-points, 2 steps) to 37 s (75 k-points, 5 steps) on 16 vCPUs, summing to 80 s.", "r²SCAN+rVV10 relaxation (19 atoms, 30 k-points, 10 steps): 1.8 min on 4 vCPUs (Intel Xeon 6975P-C).", "r²SCAN+rVV10 single point with band energies (19 atoms, 100 k-points, bands at 244 k-points): 24 s on 16 vCPUs (AMD EPYC).", "r²SCAN+rVV10 single point with density of states (19 atoms, 40 k-points, 320-point k-mesh for the density of states): 36 s on 16 vCPUs (Intel Xeon).", "r²SCAN+rVV10+SOC single point with density of states (19 atoms, 40 k-points, 320-point k-mesh for the density of states): 2.5 min on 16 vCPUs (Intel Xeon).", "Together these used 2.0 vCPU-hours."]}}